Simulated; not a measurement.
{"series": "Al(CH3O)Cl* → Al(CH3O)* + Cl*, on the clean faces of conductors", "what_changes": "the face", "about": "These values are gathered from the members' own records, and the series may have further members that aren't given here. A pair of members is compared in the methods that have both. The methods disagree on it if two put it in opposite orders, each by more than any stated margin, and it's otherwise too close to tell if one is within that margin. Signs are counted likewise. A percentage is null where the mean size is within the margin. Agreement between methods doesn't show that they're right.", "quantities": [{"quantity": "the reaction's energy, in eV", "methods_and_checks": ["Plane-wave PAW DFT. rev-vdW-DF2 made the structures and vibrations, from starts that learned potentials proposed, and r²SCAN+rVV10, optB88-vdW and RPBE are single points on those structures. optB88-vdW is close kin to rev-vdW-DF2, so their agreement shows little, and RPBE has no dispersion, so it binds large fragments too weakly. A star marks what is adsorbed. Each fragment is alone in its cell on a clean face, where a film that grows is crowded and rough. Energies are electronic, with no zero-point energy unless they say so. Against 9 binding energies of H, O and small molecules on Ru, Rh and Ir, derived from measurements, the mean absolute error was 0.33 eV (29% of the mean size) in rev-vdW-DF2, 0.49 (43%) in r²SCAN+rVV10, 0.33 (29%) in optB88-vdW and 0.29 (25%) in RPBE. In rev-vdW-DF2, all of them were too strong. RPBE's error is mostly that of NH₃ and two alkanes, which it binds too weakly or not at all. In rev-vdW-DF2, 7 differences between them of over 0.2 eV (0.61 on average) were 25% off, and 100% had the right sign. So rev-vdW-DF2 missed our pass mark (0.2 eV and 25%, with differences under 50% off and 85% right in sign). Trends between faces are barely tested. No measured case had a halogen, a precursor or a large ligand, or was on Mo or a compound. In all 26 whole reactions that were checked against tabulated enthalpies (of metal halides, carbonyls and RuO₄), all four methods put the way from the gaseous precursor to the film too far uphill, by a mean 1.6 to 1.9 eV a molecule (47% to 57% of the mean size). Their spread doesn't show this error, and how it's shared among the steps is unknown."], "members": [{"member": "Al₃Ta(110)", "rev-vdW-DF2": 0.76, "r²SCAN+rVV10": 0.93, "optB88-vdW": 0.77, "RPBE": 0.82}, {"member": "D0₂₃-ZrAl₃(110)", "rev-vdW-DF2": 0.49, "r²SCAN+rVV10": 0.5, "optB88-vdW": 0.52, "RPBE": 0.55}], "agreement": {"margin": 0.05, "all methods but RPBE": {"on_each_member's_sign": {"agree": 2, "disagree": 0}, "on_each_pair's_order": {"agree": 1, "disagree": 0}}, "all methods": {"on_each_member's_sign": {"agree": 2, "disagree": 0}, "on_each_pair's_order": {"agree": 1, "disagree": 0}}, "r²SCAN+rVV10 against rev-vdW-DF2": {"on_each_member's_sign": {"agree": 2, "disagree": 0}, "on_each_pair's_order": {"agree": 1, "disagree": 0}, "mean_difference": 0.09, "mean_absolute_difference_as_percent_of_the_mean_size": 14.4, "mean_absolute_difference_in_changes_between_members_as_percent_of_their_mean_size": 59.3}, "optB88-vdW against rev-vdW-DF2": {"on_each_member's_sign": {"agree": 2, "disagree": 0}, "on_each_pair's_order": {"agree": 1, "disagree": 0}, "mean_difference": 0.02, "mean_absolute_difference_as_percent_of_the_mean_size": 3.2, "mean_absolute_difference_in_changes_between_members_as_percent_of_their_mean_size": 7.4}, "RPBE against rev-vdW-DF2": {"on_each_member's_sign": {"agree": 2, "disagree": 0}, "on_each_pair's_order": {"agree": 1, "disagree": 0}, "mean_difference": 0.06, "mean_absolute_difference_as_percent_of_the_mean_size": 9.6, "mean_absolute_difference_in_changes_between_members_as_percent_of_their_mean_size": 0.0}}}, {"quantity": "the barrier, as the rise from the reactants to the highest of them, the top and the products, in eV", "methods_and_checks": ["Plane-wave PAW DFT. rev-vdW-DF2 made the structures and vibrations, from starts that learned potentials proposed, and r²SCAN+rVV10, optB88-vdW and RPBE are single points on those structures. optB88-vdW is close kin to rev-vdW-DF2, so their agreement shows little, and RPBE has no dispersion, so it binds large fragments too weakly. A star marks what is adsorbed. Each fragment is alone in its cell on a clean face, where a film that grows is crowded and rough. Energies are electronic, with no zero-point energy unless they say so. Against 15 barriers of small molecules on Ru, Rh, Ir and NiAl, derived from measurements (three are those of functionals that match molecular beams, one of them RPBE), the mean absolute error was 0.41 eV (46% of the mean size) in rev-vdW-DF2, 0.50 (55%) in r²SCAN+rVV10, 0.35 (39%) in optB88-vdW and 0.16 (18%) in RPBE. On average rev-vdW-DF2 put the 7 from the gas 0.56 eV (77%) too low, the 5 splittings on the surface 0.29 eV (31%) too low and the 3 recombinations 0.28 eV (22%) too high. In rev-vdW-DF2, 29 differences between them of over 0.2 eV (0.87 on average) were 58% off, and 86% had the right sign. So rev-vdW-DF2 missed our pass mark (0.2 eV and 25%, with differences under 50% off and 85% right in sign). RPBE met it. Trends between faces are barely tested. No measured case had a halogen, a precursor or a large ligand, or was on Mo or a silicide. In all 26 whole reactions that were checked against tabulated enthalpies (of metal halides, carbonyls and RuO₄), all four methods put the way from the gaseous precursor to the film too far uphill, by a mean 1.6 to 1.9 eV a molecule (47% to 57% of the mean size). Their spread doesn't show this error, and how it's shared among the steps is unknown."], "members": [{"member": "Al₃Ta(110)", "rev-vdW-DF2": 0.76, "r²SCAN+rVV10": 0.93, "optB88-vdW": 0.77, "RPBE": 0.82}, {"member": "D0₂₃-ZrAl₃(110)", "rev-vdW-DF2": 0.66, "r²SCAN+rVV10": 0.79, "optB88-vdW": 0.67, "RPBE": 0.73}], "agreement": {"margin": 0.05, "all methods but RPBE": {"on_each_member's_sign": {"agree": 2, "disagree": 0}, "on_each_pair's_order": {"agree": 1, "disagree": 0}}, "all methods": {"on_each_member's_sign": {"agree": 2, "disagree": 0}, "on_each_pair's_order": {"agree": 1, "disagree": 0}}, "r²SCAN+rVV10 against rev-vdW-DF2": {"on_each_member's_sign": {"agree": 2, "disagree": 0}, "on_each_pair's_order": {"agree": 1, "disagree": 0}, "mean_difference": 0.15, "mean_absolute_difference_as_percent_of_the_mean_size": 21.1, "mean_absolute_difference_in_changes_between_members_as_percent_of_their_mean_size": 40.0}, "optB88-vdW against rev-vdW-DF2": {"on_each_member's_sign": {"agree": 2, "disagree": 0}, "on_each_pair's_order": {"agree": 1, "disagree": 0}, "mean_difference": 0.01, "mean_absolute_difference_as_percent_of_the_mean_size": 1.4, "mean_absolute_difference_in_changes_between_members_as_percent_of_their_mean_size": 0.0}, "RPBE against rev-vdW-DF2": {"on_each_member's_sign": {"agree": 2, "disagree": 0}, "on_each_pair's_order": {"agree": 1, "disagree": 0}, "mean_difference": 0.065, "mean_absolute_difference_as_percent_of_the_mean_size": 9.2, "mean_absolute_difference_in_changes_between_members_as_percent_of_their_mean_size": 10.0}}}]}